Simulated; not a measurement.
{"formula": "LiMnCr2F8", "space_group": "Cmm2", "property": "relaxed structure and formation energy", "method": {"name": "r²SCAN+U (U = 1.7 eV on Mn and 1 eV on Cr)", "program": "dft", "known_error": "On oxides and halides with a U in our tests, it missed measured formation enthalpies by 0.03 eV per atom and volumes by 1% on average. Its competing phases and elements may have used any of our builds. Put on one zero, their energies agreed within 0.13 meV per atom in nine of ten, but about one magnetic run in fifty ended in another state."}, "notes": ["A learned potential took the relaxation's first steps, and DFT finished it. No distortion of lower symmetry was looked for, except any that an order of spins or orbitals brings, so the crystal may be unstable against one.", "The hull is built from a list of measured and predicted phases of these elements, in the same method. Most of those were relaxed by a learned potential and then loosely by DFT, which in a few left the potential's cell as it was.", "The energies of the metals with a U, and of O₂, F₂ and Cl₂, each have a shift that is fitted to measured formation enthalpies.", "In our tests on fluorides of Cr and Co, the method favoured the metal's higher valence by about 0.2 eV per metal atom, which bears on the energy above the hull.", "A label such as Cr1 counts that element's sites, in the structure's order.", "The formation energy is relative to bcc Li, Mn's fitted energy, Cr's fitted energy and F₂'s fitted energy.", "Our list of phases has no other structure of this formula, so none was compared.", "In our tests on five chlorides and bromides, the gap in r²SCAN with a U was up to 1.5 eV too narrow. We have tested no fluoride, whose gap may be several eV too narrow.", "r²SCAN+U can choose the wrong magnetic order, or give one to a crystal that really has none.", "With a U, an order of the d orbitals can distort a crystal far more than it really does."], "caution": "Some of these results are doubtful; see the notes after them.", "values": {"formation_energy_eV_per_atom": -2.96, "energy_above_hull_meV_per_atom": 24, "band_gap_eV": 1.34, "gap_is_direct": false, "least_direct_gap_eV": 1.37, "density_g_per_cm3": 3.73, "volume_Å3_per_atom": 11.8, "magnetic_order": "ferrimagnetic", "kind_of_order_is_decided_in_this_method": true, "net_moment_μB_per_formula_unit": 2.0, "dimensions_of_bonding": 3, "is_polar": true, "nearest_neighbours_Å": {"Cr–F": 1.9, "Li–F": 2.07, "Mn–F": 2.1}, "neighbours": {"Li": "6 F (4 at 2.07 and 2 at 2.08 Å) [LiF₆ octahedron, angles 79 to 100°]", "Mn": "6 F (2 at 2.10 and 4 at 2.12 Å) [MnF₆ octahedron, angles 77 to 102°]", "Cr1": "6 F (2 at 1.90, 2 at 1.91 and 2 at 1.95 Å) [CrF₆ octahedron, angles 80 to 97°]", "Cr2": "6 F (2 at 1.96, 2 at 2.16 and 2 at 2.21 Å) [CrF₆ octahedron, uneven bonds, angles 69 to 109°]", "F1 and F2": "1 Cr at 1.91 to 1.96 Å, 1 Li at 2.07 Å and 1 Mn at 2.10 to 2.12 Å", "F3": "2 Cr at 1.90 and 2.16 Å and 1 Li at 2.08 Å", "F4": "2 Cr at 1.95 and 2.21 Å and 1 Mn at 2.12 Å"}, "shortest_distances_of_other_pairs_Å": {"Cr–Cr": 3.12, "Li–Mn": 3.2, "Li–Cr": 3.61, "Mn–Cr": 3.66}, "lowest_mixture_of_other_formulas": [{"formula": "LiMnCrF6", "space_group": "P321", "share_of_atoms": 0.75, "formation_energy_eV_per_atom": -3.077, "structure_is_by_analogy": true}, {"formula": "CrF3", "space_group": "R-3c", "share_of_atoms": 0.222, "formation_energy_eV_per_atom": -3.044, "structure_is_from": "the Materials Project"}, {"formula": "Cr", "share_of_atoms": 0.028}], "energy_above_that_mixture_meV_per_atom": 24}, "structure": {"cell": {"a": 6.527, "b": 6.736, "c": 6.441}, "sites": [["Li", "2a", 0, 0, 0], ["Mn", "2a", 0, 0, 0.4962], ["Cr", "2b", 0, 0.5, 0.2399], ["Cr", "2b", 0, 0.5, 0.7548], ["F", "4d", 0.2005, 0, 0.7514], ["F", "4d", 0.2074, 0, 0.2436], ["F", "4e", 0, 0.3081, 0.0235], ["F", "4e", 0, 0.3143, 0.4719]], "relaxed_in": "r²SCAN+U (U = 1.7 eV on Mn and 1 eV on Cr)", "before_relaxation": {"source": "a calculated one from the Alexandria database", "space_group": "Cmmm", "cell": {"a": 6.658, "b": 6.835, "c": 6.53}, "sites": [["Li", "2a", 0, 0, 0], ["Mn", "2d", 0, 0, 0.5], ["Cr", "4l", 0, 0.5, 0.2424], ["F", "4i", 0, 0.3096, 0], ["F", "4j", 0, 0.3167, 0.5], ["F", "8o", 0.2035, 0, 0.2482]]}}, "notes_on_the_results": {"notes": ["The crystal's relaxation began in space group Cmmm with 12 atoms in the primitive cell, and didn't keep that symmetry.", "Through its 6 F, Li shares edges with 2 Mn, and corners with 8 Cr. Through its 6 F, Mn shares edges with 2 Li, and corners with 8 Cr. Through its 6 F, each Cr shares edges with 2 Cr, and corners with 4 Li and 4 Mn.", "The lowest calculated mixture of competing phases rests on the fitted energy of Cr, with which that metal's compounds are usually off by 0.1 eV for each of its atoms, and seldom by over 0.3. Alloys and other metal-rich compounds of Cr are left out in r²SCAN+U, and one of them might lower the mixture.", "Occupations of the d shells' natural orbitals, out of 1 for each spin, with U = 1 eV on Cr and 1.7 eV on Mn: Mn, majority 1.00 × 3, 0.99 × 2 and minority 0.07 × 2, 0.03, 0.02 × 2; Cr1, majority 0.98 × 2, 0.97, 0.25, 0.24 and minority 0.20, 0.19, 0.09, 0.08 × 2; Cr2, majority 0.99, 0.98 × 2, 0.97, 0.16 and minority 0.12, 0.07, 0.05, 0.04, 0.02.", "The electrons with a U may settle in several states, and this is the lowest that a search found in this cell. The orbitals with a U have less symmetry than the starting structure, and the atoms were free to follow.", "The band gap is indirect, from Γ to the zone-boundary point k = (0, 1, 0). Both edges of the gap belong to the majority spin. The least direct gap within one spin lies at the zone-boundary point k = (0, 1, 0). Here k is in the reciprocal axes of the conventional cell."]}, "run_times": {"relaxation_and_ground_state": ["The learned potential PET-OMat, first guess at the structure, which DFT may not use (12 atoms): 12 s on 4 vCPUs (AMD EPYC).", "r²SCAN+U single point, 49 runs (spin-polarised): from 11 s (12 atoms, 72 k-points) to 65 s (24 atoms, 48 k-points, light settings) on 4 vCPUs (Intel Xeon), summing to 18 min.", "r²SCAN+U single point, 13 runs (spin-polarised): from 10 s (24 atoms, 54 k-points, light settings) to 30 s (24 atoms, 128 k-points) on 16 vCPUs (Intel Xeon), summing to 4.0 min.", "r²SCAN+U search for the lowest filling of the orbitals, 3 runs (spin-polarised, light settings): from 24 s to 41 s (both of those: 12 atoms, 3×3×3 k-mesh) on 4 vCPUs (Intel Xeon), summing to 1.7 min.", "r²SCAN+U relaxation, 8 runs (spin-polarised): from 12 s (12 atoms, 144 k-points, 6 steps) to 88 s (24 atoms, 128 k-points, 6 steps) on 16 vCPUs (Intel Xeon), summing to 5.9 min.", "r²SCAN+U single point with band energies, 2 runs (12 atoms, 256 k-points, spin-polarised): 14 s (bands at 26 k-points) and 18 s (bands at 100 k-points) on 16 vCPUs (Intel Xeon).", "r²SCAN+U single point with band energies (12 atoms, 256 k-points, bands at 10 k-points, spin-polarised): 35 s on 4 vCPUs (Intel Xeon).", "Together these used 4.2 vCPU-hours."]}}